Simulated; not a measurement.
{"fragment": "Rh(CH2CHCH2)2(CH2CHCH)", "formula": "RhC9H14", "face": "MnP-type RhSi(011)", "about": "Part of a network of reactions for the thermal atomic layer deposition of RhSi on itself. The slab was cut from the crystal at rev-vdW-DF2's lattice (a = 5.570, b = 3.107, c = 6.393 Å), and is 7.0 Å thick, with its lowest 50% of atoms held and Si outermost. In rev-vdW-DF2 it had the lowest surface energy of 38 endings of 9 low-index faces that aren't polar, each in its smallest cell, at chemical potentials midway between those of the film's equilibria with its two neighbouring solids. In rev-vdW-DF2's tests of this slab with Cl, CO and an adatom, a finer k-mesh than the energies' moved an energy of adsorption by up to 0.02 eV (1.2%), and more held layers by 0.05 eV (3.8%), where the percentages are of those energies' mean size. The film is taken to be this form of the crystal, though it may grow in another, or be amorphous.", "method": "Plane-wave PAW DFT. rev-vdW-DF2 made the structures and vibrations, from starts that learned potentials proposed, and r²SCAN+rVV10, optB88-vdW and RPBE are single points on those structures. optB88-vdW is close kin to rev-vdW-DF2, so their agreement shows little, and RPBE has no dispersion, so it binds large fragments too weakly. A star marks what is adsorbed. Each fragment is alone in its cell on a clean face, where a film that grows is crowded and rough. Energies are electronic, with no zero-point energy unless they say so. The slab is Rh48Si48, with its lowest 48 atoms held, in a cell of 1.58 nm² by 25 Å, with a dipole correction. Its k-mesh is 2×2 shifted for structures and 2×2 shifted for energies, which are extrapolated from a Gaussian smearing of 0.2 eV. Each energy had a search for lower electronic states. rev-vdW-DF2's also tested for a magnet, and the other methods have spin only where it found one. Free molecules and solids were relaxed in rev-vdW-DF2 too, in cells and meshes of their own, and each method has one cutoff for them and the slab. Atoms count as bonded within 1.22 times the sum of their covalent radii plus 0.1 Å, and hollows of different stacking aren't told apart. Wavenumbers are with the slab held still, so by the reduced mass the stretch of a bond to one of its atoms is too low, by up to about half where that atom is much the lighter.", "search": "The learned potential PET-MAD relaxed 112 starts, which were made by docking it at random sites. It then tried 96 changes to the lowest. Another learned potential relaxed 144 more starts. DFT relaxed 5 of the proposed structures. Its state came from none of those searches' starts, but from a second search or a saddle's descent.", "known_errors": ["Against 9 binding energies of H, O and small molecules on Ru, Rh and Ir, derived from measurements, the mean absolute error was 0.33 eV (29% of the mean size) in rev-vdW-DF2, 0.49 (43%) in r²SCAN+rVV10, 0.33 (29%) in optB88-vdW and 0.29 (25%) in RPBE. In rev-vdW-DF2, all of them were too strong. RPBE's error is mostly that of NH₃ and two alkanes, which it binds too weakly or not at all. In rev-vdW-DF2, 7 differences between them of over 0.2 eV (0.61 on average) were 25% off, and 100% had the right sign. So rev-vdW-DF2 missed our pass mark (0.2 eV and 25%, with differences under 50% off and 85% right in sign). Trends between faces are barely tested. No measured case had a halogen, a precursor or a large ligand, or was on Mo or a compound.", "In all 26 whole reactions that were checked against tabulated enthalpies (of metal halides, carbonyls and RuO₄), all four methods put the way from the gaseous precursor to the film too far uphill, by a mean 1.6 to 1.9 eV a molecule (47% to 57% of the mean size). Their spread doesn't show this error, and how it's shared among the steps is unknown.", "A random 75 early fragments were searched again, about three times as hard and from another seed. In rev-vdW-DF2 that found a state over 0.1 eV lower (3% of a mean formation energy) in 6 of them, by at most 0.8 eV. The larger ones among them had had about 50 to 65 starts on PET-MAD, where later ones have 112."], "first_starts_that_became_something_else_on_PET-MAD": {"Rh(CH2CHCH2)(CH2CHCH)* + CH2CHCH2*": 4, "Rh(CH2CHCH2)2* + CH2CHCH*": 2, "RhH(CH2CHCH2)2(CH2CCH)*": 1}, "formation_energy_eV": {"reaction": "Rh(solid) + 9 CH4(g) → Rh(CH2CHCH2)2(CH2CHCH)* + 11 H2(g)", "rev-vdW-DF2": 8.02, "r²SCAN+rVV10": 8.75, "optB88-vdW": 7.91, "RPBE": 11.15, "range": "3.24 eV, 36% of their mean size (0.84 eV without RPBE)", "signs": "agree"}, "in_rev-vdW-DF2": {"bonded": "Rh to 2 Rh and 1 Si; C to 1 Si (×4); C to 1 Rh", "bonds_to_the_slab_Å": {"Rh1–Si(s)": [2.56], "Rh1–Rh(s)": [2.74, 2.79], "C2–Si(s)": [1.93], "C10–Si(s)": [1.94], "C15–Si(s)": [1.97], "C18–Rh(s)": [2.08], "C22–Si(s)": [1.91]}, "own_bonds_Å": {"Rh1–C5": 2.42, "C2–C5": 1.5, "Rh1–C7": 2.19, "C5–C7": 1.4, "Rh1–C13": 2.16, "C10–C13": 1.53, "C13–C15": 1.51, "Rh1–C18": 2.19, "Rh1–C20": 2.23, "C18–C20": 1.4, "C20–C22": 1.5}, "bader_charge_e": -2.44, "bader_charges_e": {"Rh1": 0.23, "C2": -0.6, "C5": -0.07, "C7": -0.09, "C10": -0.61, "C13": -0.04, "C15": -0.56, "C18": -0.24, "C20": -0.07, "C22": -0.63}, "work_function_eV": {"clean": 4.84, "with_it": 4.29}, "d_band_centre_of_the_bonded_atoms_when_clean_eV": -2.07, "largest_move_of_a_slab_atom_Å": 0.3, "poses_and_their_eV_above_it_on_the_structures_mesh": [["Rh to 2 Rh and 1 Si; C to 1 Si (×4); C to 1 Rh", 0.0], ["Rh to 1 Si; C to 1 Si (×2); C to 1 Rh and 1 Si; C to 1 Rh", 0.23], ["Rh to 2 Rh and 1 Si; C to 1 Si (×2); C to 1 Rh (×2)", 0.24]], "structure_Å": "Rh1 0.00 0.00 1.51; C2 2.46 2.43 2.05; H3 1.74 3.26 2.01; H4 3.28 2.72 2.73; C5 1.82 1.18 2.59; H6 2.54 0.37 2.77; C7 0.61 1.12 3.29; H8 0.49 0.42 4.11; H9 0.02 2.04 3.38; C10 -0.31 -3.13 2.12; H11 -1.30 -3.11 2.60; H12 0.21 -4.00 2.58; C13 0.51 -1.88 2.43; H14 0.39 -1.60 3.49; C15 1.96 -1.99 2.02; H16 2.29 -3.04 1.89; H17 2.66 -1.51 2.71; C18 -2.09 -0.65 1.37; H19 -2.20 -1.69 1.69; C20 -2.03 0.34 2.36; H21 -2.06 0.00 3.41; C22 -2.51 1.74 2.09; H23 -1.88 2.53 2.53; H24 -3.52 1.86 2.54; Rh(s) -0.29 -1.40 -0.89; Rh(s) 1.21 1.12 -0.68; Si(s) 1.97 -1.06 0.27; Si(s) 3.18 2.30 0.26; Si(s) -0.49 -3.60 0.25; Rh(s) -2.92 -0.42 -0.53; Si(s) -2.74 2.00 0.22"}, "run_times": ["a search for a fragment's poses with the learned potential PET-MAD (120 atoms): 1,370 s on 16 vCPUs (AMD EPYC).", "relaxations with a learned potential, and not DFT (120 atoms): 37 s on one shared H100.", "rev-vdW-DF2 relaxation of a slab, 6 runs (96 to 120 atoms): 34 to 635 s each on 16 vCPUs (AMD EPYC, Intel Xeon).", "rev-vdW-DF2 single point on a slab, with a search for lower electronic states, 3 runs (96 to 120 atoms): 30 to 299 s each on 16 vCPUs (AMD EPYC).", "r²SCAN+rVV10 single point on a slab, with a search for lower electronic states, 2 runs (96 to 120 atoms): 138 to 529 s each on 16 vCPUs (AMD EPYC, Intel Xeon).", "optB88-vdW single point on a slab, with a search for lower electronic states, 2 runs (96 to 120 atoms): 26 to 49 s each on 16 vCPUs (AMD EPYC).", "RPBE single point on a slab, with a search for lower electronic states, 2 runs (96 to 120 atoms): 19 to 72 s each on 16 vCPUs (AMD EPYC, Intel Xeon).", "rev-vdW-DF2 force constants of an adsorbate by finite differences in the DFT code, 4 runs (120 atoms): 712 to 1,335 s each on 16 vCPUs (AMD EPYC, Intel Xeon)."]}